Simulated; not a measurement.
{"formula": "Na2RuTeO6", "space_group": "R3", "property": "effective masses", "method": {"name": "r²SCAN without spin–orbit coupling or phonons, as the bare bands' conductivity masses, averaged over each edge's carriers at 300 K", "program": "The DFT code and BoltzTraP2 26.3.1"}, "notes": ["A carrier's mass is the harmonic mean over directions.", "The distance to the next band is the least at one k-point, among the states within 0.1 eV of the edge.", "A density-of-states mass is that of one band with both spins which would hold as many carriers.", "Spin–orbit coupling on its heavy atoms can change the masses markedly.", "The moments are held in their order, which a real crystal may have lost at 300 K. Another order, even of nearly the same energy, can halve or double a heavy mass.", "Values are capped at 50 mₑ. A heavier mass is only rough, and the interpolation's noise can make it far too light.", "Coordinates of k are in the reciprocal axes of the conventional cell.", "The remaining notes are on the crystal's structure and ground state.", "The magnetic orders were compared without spin–orbit coupling, which is strong on Ru, and can change which is lowest.", "r²SCAN can choose the wrong magnetic order, or give one to a crystal that really has none."], "caution": "Some of these results are doubtful; see the notes after them.", "values": {"electron_mass_mₑ": 11, "electron_masses_by_direction_mₑ": {"in the ab plane": 8.4, "along c": 36}, "electron_density_of_states_mass_mₑ": 9.2, "effective_density_of_conduction_states_at_300_K_per_cm3": 7.1e+20, "conduction_bottom_at": "zone-boundary point k = (0.5, 0, 0.5)", "distance_to_the_next_conduction_band_of_its_spin_eV": 0.09, "distance_to_the_conduction_bottom_of_the_other_spin_eV": 1.43, "hole_mass_mₑ": 2.7, "hole_masses_by_direction_mₑ": {"in the ab plane": 1.8, "along c": "over 50"}, "hole_density_of_states_mass_mₑ": 5.7, "effective_density_of_valence_states_at_300_K_per_cm3": 3.4e+20, "valence_top_at": "near k = (0.68, −0.35, 0.25)", "distance_to_the_next_valence_band_of_its_spin_eV": 2.32, "distance_to_the_valence_top_of_the_other_spin_eV": 0.67}, "structure": {"cell": {"a": 5.27, "c": 15.741}, "sites": [["Na", "3a", 0, 0, 0], ["Na", "3a", 0, 0, 0.2798], ["Ru", "3a", 0, 0, 0.4748], ["Te", "3a", 0, 0, 0.8008], ["O", "9b", 0.0004, 0.3855, 0.0677], ["O", "9b", 0.0582, 0.7106, 0.5412]], "relaxed_in": "r²SCAN", "starting_structure": "a calculated one, made by putting other elements into a structure from the Materials Project or the Crystallography Open Database and relaxing it with the learned potential PET-OMat"}, "ground_state": {"method": "r²SCAN", "program": "dft", "energy_above_hull_meV_per_atom": 0, "magnetic_order": "ferromagnetic", "kind_of_order_is_decided_in_this_method": false}, "notes_on_the_results": {"notes": ["Holes, whose edge lies at a point near k = (0.68, −0.35, 0.25): 1.79 mₑ in the ab plane and 180 along c, with a harmonic mean of 2.67. Their density-of-states mass, that of one band with both spins which would hold as many carriers as all their valleys do, is 5.71 mₑ. At the edge's own wavevector, the next band of its spin lies 2.56 eV lower. Among the states within 0.1 eV of the edge, that vertical distance falls to about 2.32 eV. The other spin's edge lies about 0.67 eV lower.", "The gap of these bands, 0.64 eV, is well under HSE06's, 2.11, so their edges may be other states than the real ones, or have other shapes.", "The remaining notes are on the crystal's structure and ground state.", "The magnetic order is undecided, since the lowest states are too close to rank with confidence.", "Without a U, the gap in r²SCAN of a compound with moments on an open d shell can be several times too narrow."], "on_the_method": {"known_error": "We have no test on magnets or on bands as narrow as its electrons', whose masses depend strongly on the functional, and whose real carriers often hop as small polarons."}}, "run_times": {"this_property": ["r²SCAN single point with band energies, 6 runs (10 atoms, 392 k-points, spin-polarised): from 7 s (bands at 1 k-point) to 38 s (bands at 320 k-points) on 16 vCPUs, summing to 1.9 min.", "BoltzTraP2, band interpolation and Boltzmann transport (10 atoms, 3 bands, 514 irreducible k-points): 7 s on 4 vCPUs (AMD EPYC).", "Together these used 30 vCPU-minutes."]}}